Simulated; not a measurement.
{"formula": "LiTl3Pa2Te6", "space_group": "C2/m", "property": "orbital make-up of the electronic states", "method": {"name": "r²SCAN+rVV10, with Löwdin's projections of the states", "program": "our DFT code", "known_error": "In our tests on 61 crystals, our DFT code and VASP agreed within 0.05 eV on a centre and 1 point on a share nine times in ten, but another choice of orbitals often changes a share by 10 to 60% of itself, and typically moves a centre by 0.1 eV, or by 0.3 for an early metal's d and 0.7 for a metal's p."}, "notes": ["Our DFT code projects the states on free atoms' orbitals, made orthogonal by Löwdin's method, and our own script averages over energy, so counts and shares are approximate.", "The remaining notes are on the crystal's structure and ground state.", "Few compounds of Pa have been made, so a missing competing phase is likelier than usual.", "A partly filled 5f shell has several states in r²SCAN, and a calculation can end in one that is up to 0.1 eV per atom above the lowest, with another gap and another ranking of the magnetic orders.", "With moments on an open 5f shell, the gap in r²SCAN+rVV10 was typically one to two thirds of HSE06's in our tests, both without spin–orbit coupling, which may narrow them.", "With spin–orbit coupling a gap in r²SCAN+rVV10 is usually too narrow, so it needn't be nearer the real one than the gap without.", "r²SCAN+rVV10 can choose the wrong magnetic order, or give one to a crystal that really has none."], "caution": "The crystal's structure or ground state is in some doubt; see the notes after the results.", "structure": {"cell": {"a": 7.689, "b": 13.329, "c": 8.475, "beta": 107.47}, "sites": [["Li", "2a", 0, 0, 0], ["Tl", "2d", 0, 0.5, 0.5], ["Tl", "4h", 0, 0.1657, 0.5], ["Pa", "4g", 0, 0.3332, 0], ["Te", "4i", 0.2659, 0, 0.7871], ["Te", "8j", 0.2421, 0.1696, 0.2182]], "relaxed_in": "r²SCAN+rVV10", "starting_structure": "a calculated one from the Alexandria database"}, "values": {"filled_shells": null, "shares_of_the_band_edges_percent": null}, "ground_state": {"method": "r²SCAN+rVV10", "program": "our DFT code", "energy_above_hull_meV_per_atom": 5, "magnetic_order": "antiferromagnetic"}, "notes_on_the_results": {"notes": ["A run for this analysis departs from the ground state's: a moment differs by 2.12 μB and the gap between the same k-points is 0.61 eV in place of 0.80. So one of the two isn't converged, or they are in different states. For that reason its figures, which follow, don't count as the crystal's values. Filled states per atom, of the shells that this analysis covers, with their centre, and in brackets their mean energies around the 10% and the 90% mark: Tl 6s, 1.9 electrons at −5.20 eV (−6.31 to −1.50); Tl 6p, 1.0 electrons at −4.25 eV (−11.00 to −1.79); Pa 6d, 2.5 electrons at −3.63 eV (−10.69 to −1.65); Pa 5f, 1.8 electrons at −0.73 eV (−2.49 to 0.00); Te 5s, 1.7 electrons at −10.93 eV (−11.68 to −9.37); Te 5p, 4.4 electrons at −2.43 eV (−4.20 to −1.34). Energies are from the valence-band top, and states are counted down to −12 eV, or −17 for Tl 6s, Tl 6p, Pa 6d, Te 5s and Te 5p. A shell may have gaps between its marks, and a little weight in a distant band can pull either one far out. The d shell of Pa is wide enough to take in part of its neighbours' states, so its count can be too high. In reality the 5f states of Pa are much changed by spin–orbit coupling and by correlation, which are left out, so their figures are only a rough guide.", "A run for this analysis departs from the ground state's: a moment differs by 2.12 μB and the gap between the same k-points is 0.61 eV in place of 0.80. So one of the two isn't converged, or they are in different states. For that reason its figures, which follow, don't count as the crystal's values. States within 0.3 eV of the valence-band top: 98% Pa 5f and 1% Te 5p. The highest filled state itself is 98% Pa 5f and 1% Te 5p. States within 0.3 eV of the conduction-band bottom: 79% Pa 5f, 12% Pa 6d, 3% Tl 6p and 3% Te 5p. The lowest empty state itself is 66% Pa 5f, 19% Pa 6d, 7% Tl 6p, 2% Te 5p and 5% in other orbitals. The analysis covers only Tl 6s, Tl 6p, Pa 6d, Pa 5f, Te 5s and Te 5p, so any other shell, such as the s of Li and Pa, counts among the other orbitals, however large its part. In reality the 5f states of Pa are much changed by spin–orbit coupling and by correlation, which are left out, so their figures are only a rough guide.", "The remaining notes are on the crystal's structure and ground state.", "The ground state's moments on protactinium are the spins alone, without the orbital moments that spin–orbit coupling brings. The real moments on protactinium, and their order, may be quite different, or they may vanish.", "The ground state's band edges weren't searched for again with spin–orbit coupling, so its gap with that may be too wide."]}, "run_times": {"this_property": ["Our DFT code, r²SCAN+rVV10 single point with density of states (24 atoms, 75 k-points, 324-point k-mesh for the density of states, spin-polarised): 20 min on 16 vCPUs (Intel Xeon).", "Our DFT code, r²SCAN+rVV10 single point with density of states (24 atoms, 147 k-points, 324-point k-mesh for the density of states, spin-polarised): 27 min on 32 vCPUs (Intel Xeon).", "Our DFT code, r²SCAN+rVV10 single point with density of states, with its SCF unconverged (24 atoms, 147 k-points, 324-point k-mesh for the density of states, spin-polarised): 8.9 min on 16 vCPUs (AMD EPYC).", "Together these used 22 vCPU-hours."]}}